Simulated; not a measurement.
{"formula": "WC", "space_group": "P-6m2", "property": "the elastic constants, and the bulk, shear and Young's moduli", "method": {"name": "small strains, starting from the crystal as relaxed in PBE+D3", "program": "our DFT code", "run_in": "PBE+D3", "as_run": ["Our DFT code strained the relaxed crystal, in PBE+D3."], "in_general": "The cell is strained slightly along each independent direction, its atoms are relaxed, and the elastic constants are read from the stresses, in the ground state's own method and magnetic order. The moduli are Hill's means for a dense polycrystal at 0 K. They say how a perfect crystal gives at first, and nothing of when it yields or breaks. Our DFT code, VASP or ABINIT gives the forces and stresses, and our own scripts fit the constants to them. Outside our DFT code they also relax the atoms, and they correct VASP's stress for its cutoff."}, "notes": ["Our DFT code strained the relaxed crystal, in PBE+D3."], "structure": {"cell": {"a": 2.902, "c": 2.832}, "sites": [["W", "1a", 0, 0, 0], ["C", "1d", "1/3", "2/3", 0.5]], "relaxed_in": "PBE+D3", "starting_structure": "a measured one from the Crystallography Open Database"}, "values": {"bulk_modulus_in_GPa": 402, "shear_modulus_in_GPa": 295, "Young's_modulus_in_GPa": 711}, "notes_on_the_results": {"notes": ["Elastic constants in GPa (atoms relaxed under strains of about 2%, x along a and y in the plane of a and b): C₁₁ = 730, C₁₂ = 242, C₁₃ = 178, C₃₃ = 981, C₄₄ = 318.", "A polycrystal, by Hill's mean: bulk modulus 402 GPa, shear modulus 295 GPa, Young's modulus 711 GPa, Poisson's ratio 0.21."]}, "run_times": {"this_calculation": ["Our DFT code, PBE+D3 relaxation in a fixed cell for the elastic constants, 2 runs (2 atoms, 22,736 k-points, 1 step): 17 to 18 s each on 4 vCPUs (Intel Xeon).", "Our DFT code, PBE+D3 relaxation in a fixed cell for the elastic constants, 2 runs (2 atoms, 22,736 k-points, 3 steps): 22 s each on 16 vCPUs (Intel Xeon).", "Together these used 14 vCPU-minutes."]}}